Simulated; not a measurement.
{"formula": "Y2PtAl6Ge4", "space_group": "R-3m", "property": "optical response and colour of a metal", "method": {"name": "r²SCAN", "program": "dft", "known_error": "In our tests on 21 metals, its reflectance near 633 nm missed the measured one by 4 percentage points in the median, but by 19 to 28 in copper, TiN and AuAl₂, and in an earlier test by 38 in VN."}, "notes": ["The spectrum is that of independent particles, without local fields or spin–orbit coupling. The free electrons' damping isn't calculated, but taken as 0.1 eV. The transitions between bands are smeared by 0.1 eV, and their lifetimes, which would smooth peaks and dips, are left out.", "A reflectance is a flat surface's at normal incidence, and the colour is that of its mirror reflection in daylight. They and ε are means over polarisations. The film is free-standing and has that mean ε, and the sunlight is AM1.5G. The sphere is far smaller than the wavelength, and a value for a range is a mean over photon energy. The dip is the lowest clear local minimum from 390 to 750 nm, and its place is only rough.", "The lowest plasmon is taken as the first energy at which ε₁ rises through zero with an ε₂ under 2, or under 5 if that zero is sharp. The strongest peak of energy loss can lie far higher. Over 8 eV ε₁ often grazes zero, so the plasmon can be many eV wide, and another zero could have counted. Its energy hasn't been tested against measurement."], "values": {"unscreened_plasma_energy_of_free_electrons_eV": 3.83, "least_unscreened_plasma_energy_over_polarisations_eV": 1.84, "polarisation_of_plasmon_and_onset": "across c", "lowest_plasmon_eV": 16.04, "interband_onset_eV": null, "reflectance_percent": {"450 nm": 43, "550 nm": 52, "633 nm": 52, "650 nm": 50}, "permittivity_at_633_nm": {"ε1": 13, "ε2": 24}, "dip_in_reflectance": {"wavelength_nm": 460, "reflectance_percent": 43}, "interband_ε2": {"0.5 eV": 12, "0.75 eV": 13, "1 eV": 19, "1.25 eV": 15, "1.5 eV": 15, "2 eV": 26, "3 eV": 17, "5 eV": 13}, "colour_CIELAB": {"L*": 77, "a*": 0, "b*": 8, "C*": 8}, "sunlight_absorbed_by_an_opaque_piece_percent": 50, "daylight_through_a_10_nm_film_percent": 22, "width_of_hyperbolic_range_eV": 0.09, "absorption_of_a_small_sphere_in_water_um2_per_um3": {"400 to 700 nm": 12, "700 to 1350 nm": 5.7}, "mean_interband_ε2_from_800_to_2500_nm": 16}, "structure": {"cell": {"a": 4.179, "c": 51.388}, "sites": [["Y", "6c", 0, 0, 0.4333], ["Pt", "3a", 0, 0, 0], ["Al", "6c", 0, 0, 0.0488], ["Al", "6c", 0, 0, 0.1847], ["Al", "6c", 0, 0, 0.3189], ["Ge", "6c", 0, 0, 0.1348], ["Ge", "6c", 0, 0, 0.2662]], "relaxed_in": "r²SCAN", "starting_structure": "a guess, made by putting other elements into another crystal's structure, and relaxing or resizing it with learned potentials"}, "ground_state": {"method": "r²SCAN", "program": "dft", "energy_above_hull_meV_per_atom": 0, "magnetic_order": "none"}, "notes_on_the_results": {"notes": ["The free electrons' plasma energy is 3.83 eV (4.5 across c and 1.8 along c). The plasmon is given for light polarised across c, where the crystal conducts best. That polarisation's ε₁ first rises through zero at 1.19 eV, but with an ε₂ of 15 that is too damped to count as a plasmon. The lowest zero that is sharp, or has little loss, is the plasmon at 16.04 eV.", "Up to 8 eV, the mean ε₂ of the transitions between bands has local peaks of 19 at 1.0 eV, 26 at 2.0 eV and 17 at 3.1 eV. For light polarised across c, the ε₂ of the transitions between bands is already over 1 at 0.3 eV, the lowest energy that is looked at, so no onset is given. A clear window, in which it stays under 1 just above the plasmon, is looked for only where the plasmon lies under 5 eV.", "Between 0.5 and 5 eV, a small sphere of it in water absorbs with its most prominent peak at 1.28 eV, where its cross-section for each volume is 7.3 μm² per μm³ and ε is 2.3 + 12i for the polarisation that absorbs most. By 5 eV that cross-section has risen further, to 42. The sphere's plasmon needs ε₁ near −3.5 and a small ε₂.", "From 0.45 eV to 0.54 eV the crystal is hyperbolic: ε₁ is negative for one polarisation and positive for another, and in both larger in size than ε₂. The loss matters least at 0.48 eV, where ε is −60 + 27i across c and 20 + 19i along c. Its lower end is set by the positive ε₁, and just beyond it ε is 17 + 17i along c. Its upper end is set by the positive ε₁, and just beyond it ε is 21 + 21i along c."]}, "run_times": {"this_property": ["r²SCAN single point with independent-particle optics (13 atoms, 256 k-points, 90 empty bands, k·p interpolation between the k-points): 23 min on 4 vCPUs (AMD EPYC)."]}}